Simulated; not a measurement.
{"property": "hyperfine couplings of a paramagnetic defect, as ESR and ENDOR would see them", "host": "bixbyite In₂O₃", "formula": "In2O3", "defect": "Zn on a site of In", "symbol": "Zn_In", "charge": 1, "spin_S": "1", "lies_on": "site 2 of In's 2 kinds (6 O at a mean 2.19 Å in the crystal)", "method": "Every coupling is calculated by DFT, and not measured, in the plane-wave PAW program VASP 6.6.1 (a patched build), with the tensors as in Szász, Hornos, Marsman and Gali (Phys. Rev. B 88, 075202). Each is under its method's name: the screened hybrid HSE06; DD-PBE0, an unscreened hybrid with a share of 1/ε∞ = 0.232 of exact exchange (with ε∞ from r²SCAN in our DFT code); the meta-GGA r²SCAN; or the GGA PBEsol. With less exact exchange a trapped carrier tends to spread further. The cell has 160 sites, on r²SCAN's lattice from our DFT code, with the Γ point alone, a cutoff of 400 eV and the PAW files In_d, O and Zn_GW. The starting structure and the spin came from an earlier search over sites, shapes and spins, in r²SCAN and HSE06 in our DFT code. HSE06 relaxed it at that spin, aiming at forces under 0.05 eV/Å. Each method was then made self-consistent at that one structure and spin, from HSE06's orbitals. The contact term includes VASP's perturbative term for the core's polarisation at O, which VASP finds with a GGA's potential in every method. It leaves out the frozen core's polarisation at In and Zn. No zero-field splitting is given, since this method can't give one for spins on heavier atoms or on separate anions. The calculation is scalar-relativistic, with no spin–orbit coupling, and so has no g shift and no orbital term. It has no vibrations either. Nuclear spins, moments and abundances are from EasySpin's table, after Stone (IAEA INDC(NDS)-0658 and 0650). For Zn the quadrupole moment is from Stone's later table (INDC(NDS)-0833).", "lab_check": "For nuclei other than transition-metal guests' own, the method passed its check against 73 measured couplings of 45 centres: HSE06's median error in a coupling's size was 7%, with 65 within 30%. DD-PBE0's was 7%, r²SCAN's 10% and PBEsol's 19%. HSE06's median error in 16 measured quadrupole couplings' sizes was 8%, and 58 of 71 centres had the point group of their source's model. Signs weren't checked, and many of the measured values were read from abstracts or from others' tables. Another 8 measured centres have no finished calculation.", "known_error": "In tests in HSE06 on a few centres, the largest coupling of the atom with the most spin changed by up to 7% in a cell twice as large (5 centres, in SiC, AlN, Si₃N₄ and HfO₂), by up to 3% with a higher cutoff and finer grids (9 centres), and by under 1% when relaxed further (10). In the first two of those tests, weaker couplings changed by up to 11% and 6%. All of those were at the Γ point. For five more centres in smaller cells of InGaZnO₄, In₂O₃ and ZnO, three of them at a mean-value point, the higher cutoff and finer grids changed none by over 4%. In narrower gaps the spin reaches further, and the errors are larger: for Se⁺ in Si, in PBEsol, 512 sites on a mesh changed the nearest Si's coupling by about 20%, and a weaker one by over a factor of two. Each PAW file was tested on a few small radicals or free ions, against all-electron X2C in PySCF in the same functional, with the coupling's operator by our own code. Each isotope below has VASP's error in a for the worst test with s-like spin, and for the worst with pure p or d spin, whose a comes from polarisation alone, where there was such a test. Those errors are percentages of the all-electron HSE06 value, and a positive one lies on the side away from zero. With p or d spin, much of r²SCAN's and PBEsol's difference from HSE06 in a is this error in the core's treatment, so b and the atoms' spins compare the functionals more fairly. The field gradients weren't tested in that way. Quadrupole couplings of B, Zn, Ga, Ge and In may be somewhat off. Searching 61 defects again, with three times the random moves, found a lower state at 7 of their 183 stable charges (4%).", "definitions": "Couplings are for H = S·A·I, with the state's whole spin S, and include the sign of the isotope's magnetic moment. The isotropic part a is the contact term. The axial part b is half of the dipolar principal value of largest size, so an axial tensor has a + 2b along its axis and a − b across it. At g = 2, 28.0 MHz splits a line by 1 mT. Vzz is the electric field gradient's principal value of largest size, and η is |Vxx − Vyy|/|Vzz|. In the methods other than HSE06, b and Vzz are from the principal values whose axes lie nearest to HSE06's. An atom's spin is the net spin, in electrons, of all the space that is nearer to it than to any other atom, so a vacancy's is shared among its neighbours. The parts by angular momentum are those within its PAW sphere, which misses much of a diffuse orbital and can take in some of a neighbour's. Places are in Å from the defect's middle. They and the axes are in the Cartesian frame of the primitive cell below. A small v is a vacancy.", "notes": ["The search met a lower state, at this charge or another, in which the host had rearranged further or another defect had formed. That state wasn't taken as a start."], "structure_in_HSE06": {"in_words": "One Zn lies on a 6-fold site of In, with 4 O at 1.97 to 2.11 Å.", "atoms_as_element_x_y_z_spin": ["Zn 0.00 0.00 0.00 0.00", "O -1.00 -1.14 1.25 0.04", "O 1.00 1.14 1.25 0.04", "O -1.23 1.42 -0.96 0.05", "O 1.23 -1.43 -0.96 0.05", "O -1.63 -1.31 -1.55 0.81", "O 1.63 1.31 -1.55 0.81"]}, "spin_on_all_atoms_by_element": {"HSE06": {"In": -0.05, "O": 2.05, "Zn": 0.01}, "DD-PBE0": {"In": -0.05, "O": 2.04, "Zn": 0.01}, "r²SCAN": {"In": -0.05, "O": 2.03, "Zn": 0.02}, "PBEsol": {"In": -0.04, "O": 1.99, "Zn": 0.04}}, "isotopes": {"⁶⁷Zn": {"I": "5/2", "γ/2π_MHz/T": 2.669, "Q_barn": 0.122, "natural_abundance_percent": 4.1, "tests_on_radicals": {"with s-like spin": {"all_electron_a_in_HSE06_MHz": 577, "VASP's_error_percent": {"HSE06": -2, "r²SCAN": -1, "PBEsol": 0}}, "VASP's_error_in_b_in_HSE06_percent": 3}}, "¹⁷O": {"I": "5/2", "γ/2π_MHz/T": -5.774, "Q_barn": -0.0256, "natural_abundance_percent": 0.038, "tests_on_radicals": {"with s-like spin": {"all_electron_a_in_HSE06_MHz": -275, "VASP's_error_percent": {"HSE06": 3, "r²SCAN": 15, "PBEsol": 6}}, "with pure p spin": {"all_electron_a_in_HSE06_MHz": -58.8, "VASP's_error_percent": {"HSE06": 5, "r²SCAN": 69, "PBEsol": 19}}, "VASP's_error_in_b_in_HSE06_percent": 2}}, "¹¹⁵In": {"I": "9/2", "γ/2π_MHz/T": 9.386, "Q_barn": 0.77, "natural_abundance_percent": 95.71, "tests_on_radicals": {"with s-like spin": {"all_electron_a_in_HSE06_MHz": 3007, "VASP's_error_percent": {"HSE06": -3, "r²SCAN": 0, "PBEsol": 1}}, "with pure p spin": {"all_electron_a_in_HSE06_MHz": -489, "VASP's_error_percent": {"HSE06": -3, "r²SCAN": 2, "PBEsol": -2}}, "VASP's_error_in_b_in_HSE06_percent": 0}}}, "about_the_shells": "No symmetry was imposed on the runs. The approximate point group has those of the crystal's operations that keep the nearby atoms within 0.07 Å (0.2 Å in a flexible network, if its bonds match), and the main spins and their couplings within 15%, in HSE06 or on a mesh if one was run. Spins and tensors are averaged over it, since the supercell and its k-point often have less symmetry than the defect. Where they split like nuclei by more than that, the group found is too low. A shell is the nuclei of one element that lie about as far from the defect's middle and whose principal values match within about 5% of the largest, by symmetry or by chance. Its values are their mean, and its place, neighbours and axis are those of one of them. Only the defect's own atoms, those with the most spin and the most strongly coupled are given, and none that lies nearly as close to the defect's image in the next cell. The values are for one frozen structure, whose spin can be gathered on fewer atoms than ESR finds. A real centre that hops or tunnels between like distortions shows their average, and one on another of the host's sites may differ.", "approximate_point_group": "C2", "shells": [{"nucleus": "⁶⁷Zn", "count": 1, "role": "the defect's own", "place_Å": "0.00 0.00 0.00", "from_the_nearest_atom_with_the_most_spin_Å": 2.6, "neighbours": "4 O at 1.97 to 2.11 Å", "spin_on_each_atom": {"HSE06": 0.005, "DD-PBE0": 0.006, "r²SCAN": 0.022, "PBEsol": 0.04}, "spin_in_its_sphere_in_HSE06": {"s": -0.01, "p": -0.01, "d": 0.027}, "isotropic_a_MHz": {"HSE06": -20.7, "DD-PBE0": -20.6, "r²SCAN": -21.6, "PBEsol": -14.3}, "axial_b_MHz": {"HSE06": -0.67, "DD-PBE0": -0.69, "r²SCAN": -1.18, "PBEsol": -1.5}, "principal_values_in_HSE06_MHz": [-22.0, -20.3, -19.7], "axis_of_b_in_HSE06": "0.75 -0.66 0.00", "quadrupole_coupling_eQVzz/h_MHz": {"HSE06": -7.64, "DD-PBE0": -7.6, "r²SCAN": -6.47, "PBEsol": -5.68}, "η_in_HSE06": 0.4}, {"nucleus": "¹⁷O", "count": 2, "role": "the one with the most spin in HSE06", "place_Å": "1.63 1.31 -1.55", "neighbours": "3 In at 2.16 to 2.27 Å", "spin_on_each_atom": {"HSE06": 0.806, "DD-PBE0": 0.797, "r²SCAN": 0.679, "PBEsol": 0.537}, "spin_in_its_sphere_in_HSE06": {"s": 0.012, "p": 0.656}, "isotropic_a_MHz": {"HSE06": -23.3, "DD-PBE0": -22.4, "r²SCAN": -41.7, "PBEsol": -11.1}, "core's_part_of_a_in_HSE06_MHz": 52.2, "axial_b_MHz": {"HSE06": -60.3, "DD-PBE0": -59.8, "r²SCAN": -51.6, "PBEsol": -39.5}, "principal_values_in_HSE06_MHz": [-144, 37.1, 36.8], "axis_of_b_in_HSE06": "0.66 0.44 -0.61", "quadrupole_coupling_eQVzz/h_MHz": {"HSE06": -12.9, "DD-PBE0": -12.7, "r²SCAN": -10.2, "PBEsol": -6.8}, "η_in_HSE06": 0.06}, {"nucleus": "¹¹⁵In", "count": 2, "place_Å": "-2.54 0.44 -2.43", "from_the_nearest_atom_with_the_most_spin_Å": 2.16, "neighbours": "6 O at 2.14 to 2.21 Å", "spin_on_each_atom": {"HSE06": -0.01, "DD-PBE0": -0.009, "r²SCAN": -0.009, "PBEsol": -0.007}, "spin_in_its_sphere_in_HSE06": {"s": -0.006, "p": -0.008, "d": -0.001}, "isotropic_a_MHz": {"HSE06": -67.4, "DD-PBE0": -66.8, "r²SCAN": -68.4, "PBEsol": -61.4}, "axial_b_MHz": {"HSE06": -1.76, "DD-PBE0": -1.76, "r²SCAN": -1.72, "PBEsol": -1.16}, "principal_values_in_HSE06_MHz": [-71.0, -66.2, -65.1], "axis_of_b_in_HSE06": "-0.06 1.00 -0.05", "quadrupole_coupling_eQVzz/h_MHz": {"HSE06": -86.3, "DD-PBE0": -85.8, "r²SCAN": -79.8, "PBEsol": -83.1}, "η_in_HSE06": 0.28}, {"nucleus": "¹¹⁵In", "count": 2, "place_Å": "-0.04 2.58 -2.39", "from_the_nearest_atom_with_the_most_spin_Å": 2.26, "neighbours": "6 O at 2.15 to 2.26 Å", "spin_on_each_atom": {"HSE06": -0.005, "DD-PBE0": -0.005, "r²SCAN": -0.005, "PBEsol": -0.004}, "spin_in_its_sphere_in_HSE06": {"s": -0.003, "p": -0.005, "d": -0.001}, "isotropic_a_MHz": {"HSE06": -33.9, "DD-PBE0": -33.4, "r²SCAN": -35.6, "PBEsol": -36.5}, "axial_b_MHz": {"HSE06": -1.02, "DD-PBE0": -1.0, "r²SCAN": -1.03, "PBEsol": -0.86}, "principal_values_in_HSE06_MHz": [-36.0, -33.3, -32.5], "axis_of_b_in_HSE06": "0.72 -0.64 0.26", "quadrupole_coupling_eQVzz/h_MHz": {"HSE06": 170, "DD-PBE0": 169, "r²SCAN": 155, "PBEsol": 156}, "η_in_HSE06": 0.3}, {"nucleus": "¹¹⁵In", "count": 2, "place_Å": "-2.23 -2.62 0.21", "from_the_nearest_atom_with_the_most_spin_Å": 2.27, "neighbours": "6 O at 2.12 to 2.27 Å", "spin_on_each_atom": {"HSE06": -0.005, "DD-PBE0": -0.005, "r²SCAN": -0.005, "PBEsol": -0.004}, "spin_in_its_sphere_in_HSE06": {"s": -0.002, "p": -0.005, "d": -0.001}, "isotropic_a_MHz": {"HSE06": -26.4, "DD-PBE0": -26.1, "r²SCAN": -27.1, "PBEsol": -29.2}, "axial_b_MHz": {"HSE06": -1.06, "DD-PBE0": -1.04, "r²SCAN": -1.06, "PBEsol": -0.9}, "principal_values_in_HSE06_MHz": [-28.6, -25.9, -24.9], "axis_of_b_in_HSE06": "0.28 0.73 -0.62", "quadrupole_coupling_eQVzz/h_MHz": {"HSE06": 186, "DD-PBE0": 185, "r²SCAN": 166, "PBEsol": 154}, "η_in_HSE06": 0.49}, {"nucleus": "¹¹⁵In", "count": 2, "place_Å": "5.08 -0.01 -4.60", "from_the_nearest_atom_with_the_most_spin_Å": 4.79, "neighbours": "6 O at 2.13 to 2.29 Å", "spin_on_each_atom": {"HSE06": 0.0, "DD-PBE0": 0.0, "r²SCAN": 0.0, "PBEsol": 0.002}, "spin_in_its_sphere_in_HSE06": {"s": -0.002, "d": 0.002}, "isotropic_a_MHz": {"HSE06": -24.2, "DD-PBE0": -24.4, "r²SCAN": -36.0, "PBEsol": -33.6}, "axial_b_MHz": {"HSE06": 0.75, "DD-PBE0": 0.8, "r²SCAN": 1.04, "PBEsol": 1.4}, "principal_values_in_HSE06_MHz": [-25.0, -24.8, -22.7], "axis_of_b_in_HSE06": "-0.61 0.48 0.64", "quadrupole_coupling_eQVzz/h_MHz": {"HSE06": -96.9, "DD-PBE0": -96.9, "r²SCAN": -92.6, "PBEsol": -93.9}, "η_in_HSE06": 0.92}, {"nucleus": "¹⁷O", "count": 2, "place_Å": "3.60 1.20 -3.33", "from_the_nearest_atom_with_the_most_spin_Å": 2.66, "neighbours": "4 In at 2.14 to 2.29 Å", "spin_on_each_atom": {"HSE06": 0.095, "DD-PBE0": 0.099, "r²SCAN": 0.131, "PBEsol": 0.148}, "spin_in_its_sphere_in_HSE06": {"s": 0.002, "p": 0.088}, "isotropic_a_MHz": {"HSE06": -6.65, "DD-PBE0": -6.35, "r²SCAN": -9.72, "PBEsol": -3.84}, "core's_part_of_a_in_HSE06_MHz": 7.28, "axial_b_MHz": {"HSE06": -8.45, "DD-PBE0": -8.74, "r²SCAN": -11.1, "PBEsol": -11.7}, "principal_values_in_HSE06_MHz": [-23.5, 1.9, 1.71], "axis_of_b_in_HSE06": "0.73 -0.13 -0.67", "quadrupole_coupling_eQVzz/h_MHz": {"HSE06": -1.4, "DD-PBE0": -1.42, "r²SCAN": -1.55, "PBEsol": -1.62}, "η_in_HSE06": 0.31}, {"nucleus": "¹¹⁵In", "count": 2, "place_Å": "-2.85 2.51 0.14", "from_the_nearest_atom_with_the_most_spin_Å": 4.36, "neighbours": "6 O at 2.11 to 2.25 Å", "spin_on_each_atom": {"HSE06": 0.0, "DD-PBE0": 0.0, "r²SCAN": 0.0, "PBEsol": 0.0}, "spin_in_its_sphere_in_HSE06": {"s": -0.001, "d": 0.001}, "isotropic_a_MHz": {"HSE06": -13.6, "DD-PBE0": -13.5, "r²SCAN": -18.6, "PBEsol": -17.5}, "axial_b_MHz": {"HSE06": 0.42, "DD-PBE0": 0.43, "r²SCAN": 0.47, "PBEsol": 0.54}, "principal_values_in_HSE06_MHz": [-14.1, -13.9, -12.8], "axis_of_b_in_HSE06": "0.72 -0.44 -0.54", "quadrupole_coupling_eQVzz/h_MHz": {"HSE06": -142, "DD-PBE0": -142, "r²SCAN": -135, "PBEsol": -134}, "η_in_HSE06": 0.16}], "agreement_between_methods": {"about": "Each is against HSE06. The overlap is 1 − Σ|s − s′|/Σ(|s| + |s′|) over all atoms, and is 1 where their spins are the same. The counts and the mean are over the shells above that have a principal value of 5 MHz or more in HSE06, and the mean is of the changes' sizes, in the principal value whose axis lies nearest to that of HSE06's largest. DD-PBE0 has nearly HSE06's share of exact exchange in this host, so their agreement is little test.", "DD-PBE0": {"overlap_of_the_atoms'_spins": 0.99, "shells_with_the_same_sign_of_a": "8 of 8", "same_strongest_shell": true, "mean_change_in_the_largest_principal_value_percent": 1}, "r²SCAN": {"overlap_of_the_atoms'_spins": 0.88, "shells_with_the_same_sign_of_a": "8 of 8", "same_strongest_shell": true, "mean_change_in_the_largest_principal_value_percent": 17}, "PBEsol": {"overlap_of_the_atoms'_spins": 0.74, "shells_with_the_same_sign_of_a": "8 of 8", "same_strongest_shell": true, "mean_change_in_the_largest_principal_value_percent": 21}}, "host_crystal": {"space_group": "Ia-3", "primitive_cell_Å": ["5.0785 5.0785 5.0785", "5.0785 -5.0785 -5.0785", "-5.0785 5.0785 -5.0785"], "supercell_matrix": [[-1, 1, 0], [-1, -1, -2], [-1, -2, -1]], "nearest_image_Å": 14.4}, "run_times": ["a rough start in PBEsol or PBEsol+U, an HSE06 relaxation, and the couplings in HSE06 and then in the three other methods, in VASP (160 atoms): 6,882 s on 32 vCPUs (AMD EPYC)."]}